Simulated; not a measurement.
{"material": "amorphous Mg₀.₉Ca₀.₁O₁ on 4H-SiC", "family": "amorphous insulators on GaN and silicon carbide", "design": {"channel": "4H-SiC", "host": "Mg", "guest": "Ca", "share": 0.1, "nitrogen": 0}, "what": "one cell of amorphous Mg₀.₉Ca₀.₁O₁", "formula": "Ca7Mg58O65", "method": "Quenched from the melt with the learned potential PET-MAD, which also gave the vibrations, and relaxed with its cell in r²SCAN (our DFT code). The gap with vibrations is from one snapshot, so its difference from the gap at rest is noisy. A gap is at Γ. It passes over one filled level for every 20 anions, and up to as many empty ones that are spread over fewer than ten atoms. The optical permittivity is from r²SCAN in VASP.", "check_against_measurements": {"summary": "Barriers for holes were compared with 18 photoemission values from three groups, mostly of simple oxides on GaN. A change of insulator within one group's values was 0.63 eV off, against 1.03 eV for predicting no change, but among the metal oxides alone it was hardly better than predicting no change. Barriers for electrons failed the same check (1.6 eV off, no better than no change), and oxynitrides, the interface's own dipole and the other properties are unchecked.", "properties": {"barrier for holes": {"bar": "missed, with an error in a change of 0.63 eV, where 0.5 was allowed and predicting no change gives 1.03", "least_change_taken_as_resolved": "0.65 eV"}}, "failed": {"barrier for electrons": "an error in a change of 1.63 eV, against a bar of 0.50 and 1.60 for predicting no change"}}, "known_limit": "Against 12 measured cases on GaN and SiC, ten of this method's conduction edges were within about 0.8 eV, as often high as low. MgO's was about 3 eV too low, and that of an oxide of Al and Ti 1.5 eV too high. So a change in the barrier for electrons between insulators was no better than predicting none.", "caveats": ["By our own rule, a cell is partly crystallised if its cations' strongest Bragg peak is over half a perfect crystal's. Glassy ones have 0.15 to 0.4 of it, and some lie between.", "The hybrid's gaps of these glasses can miss those of real films by about 2 eV either way. Silica's is 9.9 eV against a measured 8.9 (Afanas'ev and Stesmans, 2000), and MgO's barriers on GaN are 2.3 eV for holes and 0.1 for electrons, against a measured 1.2 and 2.8 (Supardan and colleagues, 2019)."], "quench_ps": 13.8, "partly_crystallised": false, "density_g_cm3": 2.836, "optical_permittivity_zz": 2.906, "gap_ev": {"r2scan": 3.168, "hse06": 4.131, "dielectric_dependent_pbe0": 5.719, "dielectric_dependent_pbe0_with_vibrations": 5.546}, "cations": {"Ca": {"anions_around": 5.857, "median_bond_angstrom": 2.389}, "Mg": {"anions_around": 4.431, "median_bond_angstrom": 2.008}}, "largest_force_left_ev_angstrom": 0.047, "structure_from_learned_potential": {"lattice_angstrom": [[11.692, 0.0, 0.0], [0.0, 11.692, 0.0], [0.0, 0.0, 11.692]], "sites_fractional": [["Mg", 0.3248, 0.8097, 0.3405], ["O", 0.4399, 0.689, 0.3042], ["O", 0.1698, 0.8079, 0.6606], ["Mg", 0.3576, 0.6407, 0.164], ["Mg", 0.5778, 0.591, 0.269], ["Mg", 0.2226, 0.4194, 0.6521], ["O", 0.0735, 0.6757, 0.4418], ["O", 0.5739, 0.8608, 0.1173], ["Mg", 0.2052, 0.6092, 0.516], ["O", 0.8986, 0.0063, 0.8264], ["O", 0.0857, 0.0577, 0.6617], ["Mg", 0.7779, 0.2686, 0.106], ["O", 0.3153, 0.7347, 0.4956], ["O", 0.7195, 0.6679, 0.1825], ["Mg", 0.8214, 0.1272, 0.9096], ["O", 0.7879, 0.2154, 0.2634], ["O", 0.4772, 0.5058, 0.5386], ["O", 0.2776, 0.1188, 0.7767], ["Mg", 0.9139, 0.6825, 0.9131], ["Mg", 0.0857, 0.6917, 0.7388], ["O", 0.4131, 0.3294, 0.0511], ["O", 0.1277, 0.2914, 0.6767], ["Mg", 0.4155, 0.912, 0.1407], ["O", 0.8533, 0.4235, 0.6833], ["Mg", 0.2864, 0.0373, 0.4067], ["Mg", 0.8624, 0.2283, 0.4175], ["O", 0.173, 0.1683, 0.444], ["Mg", 0.1365, 0.8898, 0.2095], ["O", 0.9078, 0.5584, 0.2963], ["O", 0.919, 0.7344, 0.7432], ["Mg", 0.034, 0.3112, 0.045], ["O", 0.8088, 0.9729, 0.1554], ["Mg", 0.7945, 0.2672, 0.6423], ["Mg", 0.0334, 0.0836, 0.4988], ["Mg", 0.7923, 0.6634, 0.3617], ["Mg", 0.1334, 0.3308, 0.4202], ["O", 0.2796, 0.798, 0.1561], ["Mg", 0.8415, 0.8037, 0.1548], ["Mg", 0.2196, 0.1607, 0.6154], ["O", 0.4005, 0.291, 0.6259], ["Mg", 0.9187, 0.0129, 0.6592], ["Mg", 0.5234, 0.821, 0.8199], ["Mg", 0.22, 0.0817, 0.0632], ["O", 0.187, 0.9082, 0.3647], ["Mg", 0.9715, 0.5354, 0.4841], ["O", 0.8841, 0.1486, 0.5656], ["O", 0.5338, 0.8297, 0.5417], ["Mg", 0.8681, 0.9531, 0.384], ["Ca", 0.6758, 0.4921, 0.5309], ["O", 0.8738, 0.7995, 0.3222], ["O", 0.1841, 0.2362, 0.9996], ["O", 0.8341, 0.8147, 0.9792], ["O", 0.6369, 0.6579, 0.4185], ["Mg", 0.6962, 0.0707, 0.2382], ["O", 0.7443, 0.2258, 0.7978], ["Ca", 0.4157, 0.5271, 0.946], ["Mg", 0.16, 0.5088, 0.9085], ["Mg", 0.4479, 0.4436, 0.6927], ["Mg", 0.4386, 0.1389, 0.2757], ["Mg", 0.267, 0.2981, 0.1366], ["Ca", 0.997, 0.9353, 0.9838], ["Ca", 0.336, 0.2772, 0.8707], ["O", 0.0339, 0.3942, 0.8878], ["O", 0.6486, 0.4382, 0.2568], ["Mg", 0.4688, 0.6653, 0.4761], ["Mg", 0.7859, 0.5119, 0.1735], ["O", 0.2814, 0.1505, 0.2246], ["Mg", 0.1598, 0.7091, 0.0474], ["Mg", 0.6356, 0.578, 0.8334], ["O", 0.5448, 0.4395, 0.8209], ["Mg", 0.1255, 0.8339, 0.5003], ["Mg", 0.4218, 0.0905, 0.6932], ["O", 0.9659, 0.0963, 0.3424], ["O", 0.1124, 0.3194, 0.2269], ["O", 0.5807, 0.0912, 0.6394], ["Mg", 0.5484, 0.2237, 0.5451], ["Mg", 0.1212, 0.1477, 0.2769], ["Ca", 0.8383, 0.3999, 0.9027], ["Mg", 0.6733, 0.7415, 0.5727], ["O", 0.697, 0.2974, 0.4983], ["O", 0.896, 0.4023, 0.1105], ["O", 0.327, 0.0233, 0.566], ["Mg", 0.9715, 0.407, 0.2618], ["Mg", 0.3717, 0.8609, 0.6003], ["O", 0.1718, 0.9733, 0.9155], ["O", 0.4187, 0.9617, 0.3081], ["Ca", 0.091, 0.1659, 0.8275], ["O", 0.0337, 0.7724, 0.1427], ["Mg", 0.9049, 0.7826, 0.5767], ["O", 0.4963, 0.1699, 0.8577], ["O", 0.3952, 0.9091, 0.7651], ["Mg", 0.8276, 0.5908, 0.705], ["Mg", 0.392, 0.3758, 0.4724], ["O", 0.0949, 0.5426, 0.6468], ["O", 0.5728, 0.1774, 0.1927], ["Mg", 0.9226, 0.0935, 0.178], ["O", 0.7694, 0.8771, 0.6245], ["Mg", 0.5512, 0.3974, 0.1186], ["O", 0.4777, 0.2542, 0.3946], ["O", 0.3853, 0.0371, 0.0396], ["Mg", 0.0046, 0.6967, 0.293], ["O", 0.6978, 0.989, 0.3877], ["O", 0.9719, 0.3703, 0.4271], ["Mg", 0.3394, 0.0042, 0.8879], ["Mg", 0.6095, 0.2988, 0.8731], ["Mg", 0.6366, 0.2869, 0.328], ["O", 0.8398, 0.6334, 0.5295], ["O", 0.2514, 0.5681, 0.049], ["O", 0.6762, 0.3604, 0.014], ["O", 0.9757, 0.9188, 0.5158], ["O", 0.5023, 0.5665, 0.1163], ["O", 0.0813, 0.0324, 0.1453], ["O", 0.9169, 0.1865, 0.0293], ["Mg", 0.5995, 0.7024, 0.0627], ["Mg", 0.0138, 0.4047, 0.7161], ["O", 0.2398, 0.4436, 0.4819], ["Mg", 0.6296, 0.0797, 0.8056], ["Mg", 0.8014, 0.8609, 0.8014], ["O", 0.6788, 0.102, 0.9899], ["Ca", 0.5843, 0.8455, 0.3248], ["O", 0.6621, 0.6222, 0.6802], ["O", 0.7951, 0.5761, 0.879], ["O", 0.2977, 0.4652, 0.7967], ["Mg", 0.6462, 0.97, 0.5494], ["Mg", 0.1896, 0.9521, 0.7377], ["O", 0.5332, 0.6841, 0.9091], ["Mg", 0.5177, 0.1478, 0.0326], ["O", 0.0826, 0.6619, 0.9052], ["Mg", 0.6955, 0.9362, 0.0171], ["O", 0.6509, 0.9172, 0.8481]]}, "structure_after_r2scan": {"lattice_angstrom": [[11.916, -0.057, -0.112], [-0.057, 11.535, -0.234], [-0.112, -0.234, 11.637]], "sites_fractional": [["Mg", 0.3186, 0.8169, 0.3401], ["O", 0.4359, 0.6969, 0.3034], ["O", 0.1461, 0.7815, 0.6576], ["Mg", 0.3519, 0.6412, 0.1663], ["Mg", 0.5735, 0.6015, 0.2628], ["Mg", 0.2288, 0.4296, 0.6683], ["O", 0.0742, 0.6677, 0.4347], ["O", 0.5729, 0.8673, 0.1191], ["Mg", 0.2003, 0.6201, 0.5312], ["O", 0.8976, 0.0012, 0.8193], ["O", 0.1009, 0.0411, 0.6615], ["Mg", 0.7728, 0.2503, 0.0941], ["O", 0.3123, 0.749, 0.498], ["O", 0.7186, 0.6632, 0.1724], ["Mg", 0.8258, 0.126, 0.8998], ["O", 0.7929, 0.2166, 0.2584], ["O", 0.4885, 0.5134, 0.5131], ["O", 0.292, 0.1517, 0.7737], ["Mg", 0.9063, 0.6837, 0.9145], ["Mg", 0.0685, 0.673, 0.7446], ["O", 0.4188, 0.3107, 0.0808], ["O", 0.1336, 0.2925, 0.6535], ["Mg", 0.4126, 0.9122, 0.1369], ["O", 0.8582, 0.4119, 0.6907], ["Mg", 0.2886, 0.0496, 0.3999], ["Mg", 0.865, 0.2253, 0.4201], ["O", 0.1696, 0.1666, 0.4486], ["Mg", 0.1285, 0.8911, 0.2159], ["O", 0.8983, 0.5482, 0.2946], ["O", 0.9088, 0.723, 0.746], ["Mg", 0.0353, 0.2969, 0.0469], ["O", 0.8075, 0.9711, 0.1614], ["Mg", 0.7917, 0.2614, 0.6434], ["Mg", 0.0374, 0.0748, 0.4969], ["Mg", 0.7882, 0.6648, 0.3494], ["Mg", 0.1258, 0.3282, 0.4828], ["O", 0.2726, 0.8004, 0.1565], ["Mg", 0.8439, 0.8038, 0.151], ["Mg", 0.2223, 0.1461, 0.6159], ["O", 0.4508, 0.3044, 0.6242], ["Mg", 0.9315, 0.0109, 0.6604], ["Mg", 0.5145, 0.836, 0.8142], ["Mg", 0.2209, 0.0787, 0.0661], ["O", 0.1833, 0.9144, 0.3716], ["Mg", 0.9683, 0.5346, 0.477], ["O", 0.8952, 0.1488, 0.5734], ["O", 0.5357, 0.8254, 0.5569], ["Mg", 0.8657, 0.9483, 0.3869], ["Ca", 0.678, 0.4863, 0.4818], ["O", 0.876, 0.7957, 0.3182], ["O", 0.1934, 0.2356, 0.001], ["O", 0.8314, 0.8219, 0.9761], ["O", 0.6376, 0.6721, 0.4088], ["Mg", 0.7025, 0.0649, 0.2489], ["O", 0.7424, 0.2323, 0.8026], ["Ca", 0.4015, 0.5673, 0.9281], ["Mg", 0.1481, 0.4975, 0.923], ["Mg", 0.5132, 0.46, 0.6698], ["Mg", 0.4374, 0.1406, 0.2662], ["Mg", 0.2639, 0.2962, 0.1475], ["Ca", 0.9962, 0.9507, 0.9803], ["Ca", 0.349, 0.2998, 0.8929], ["O", 0.0345, 0.3724, 0.8827], ["O", 0.6395, 0.4446, 0.2635], ["Mg", 0.4611, 0.6731, 0.4722], ["Mg", 0.7769, 0.4972, 0.1604], ["O", 0.2773, 0.1483, 0.2342], ["Mg", 0.1519, 0.7047, 0.0543], ["Mg", 0.6351, 0.5809, 0.8382], ["O", 0.5291, 0.4484, 0.8365], ["Mg", 0.1188, 0.8307, 0.4988], ["Mg", 0.435, 0.1455, 0.6903], ["O", 0.9631, 0.0919, 0.3463], ["O", 0.1027, 0.3123, 0.2099], ["O", 0.5894, 0.0955, 0.6406], ["Mg", 0.5628, 0.2142, 0.5267], ["Mg", 0.1185, 0.1573, 0.2822], ["Ca", 0.846, 0.3976, 0.9025], ["Mg", 0.6694, 0.7241, 0.5751], ["O", 0.707, 0.2896, 0.4877], ["O", 0.8954, 0.3913, 0.1022], ["O", 0.3495, 0.0475, 0.5588], ["Mg", 0.9682, 0.3955, 0.2598], ["Mg", 0.3849, 0.8851, 0.5942], ["O", 0.1717, 0.9857, 0.9085], ["O", 0.415, 0.9631, 0.3072], ["Ca", 0.111, 0.1736, 0.8257], ["O", 0.0285, 0.768, 0.1449], ["Mg", 0.9008, 0.7743, 0.5819], ["O", 0.5014, 0.1775, 0.8632], ["O", 0.3715, 0.9009, 0.7658], ["Mg", 0.8188, 0.574, 0.7009], ["Mg", 0.3975, 0.3761, 0.4747], ["O", 0.0861, 0.5332, 0.6439], ["O", 0.5793, 0.1566, 0.1972], ["Mg", 0.9224, 0.0924, 0.1822], ["O", 0.7651, 0.8609, 0.6276], ["Mg", 0.5445, 0.4128, 0.1144], ["O", 0.4817, 0.2568, 0.3868], ["O", 0.3856, 0.0379, 0.0364], ["Mg", 0.9985, 0.6873, 0.2892], ["O", 0.7001, 0.9882, 0.3984], ["O", 0.9753, 0.366, 0.4284], ["Mg", 0.3392, 0.0279, 0.8767], ["Mg", 0.6111, 0.3104, 0.8792], ["Mg", 0.6362, 0.2827, 0.3131], ["O", 0.8325, 0.6234, 0.5268], ["O", 0.2451, 0.5657, 0.0564], ["O", 0.6777, 0.372, 0.0261], ["O", 0.9696, 0.9116, 0.5185], ["O", 0.4954, 0.5783, 0.1062], ["O", 0.0816, 0.0321, 0.1474], ["O", 0.9241, 0.1659, 0.0263], ["Mg", 0.6, 0.7097, 0.0589], ["Mg", 0.015, 0.3935, 0.71], ["O", 0.2501, 0.4474, 0.5015], ["Mg", 0.6301, 0.0874, 0.8077], ["Mg", 0.7962, 0.8604, 0.8008], ["O", 0.689, 0.1137, 0.9921], ["Ca", 0.5766, 0.8532, 0.3258], ["O", 0.6507, 0.5837, 0.671], ["O", 0.7898, 0.5724, 0.8798], ["O", 0.2754, 0.4682, 0.8213], ["Mg", 0.6512, 0.962, 0.5602], ["Mg", 0.1854, 0.9207, 0.746], ["O", 0.5377, 0.7, 0.8996], ["Mg", 0.5197, 0.15, 0.0373], ["O", 0.071, 0.6516, 0.9119], ["Mg", 0.6968, 0.9432, 0.02], ["O", 0.6479, 0.9247, 0.846]]}, "run_times": ["r²SCAN and HSE06 on the channel's crystal in our DFT code (8 atoms): 8 s on 16 vCPUs (Intel Xeon).", "melt, quench and vibrations of the glass with PET-MAD, 6 runs (130 atoms): 2,389 to 3,656 s each on 4 vCPUs (AMD EPYC).", "r²SCAN relaxation of the glass in our DFT code, 6 runs (130 atoms): 219 to 812 s each on 16 vCPUs (Intel Xeon).", "levels of the glass in our DFT code, once with HSE06 and twice with dielectric-dependent PBE0, 6 runs (130 atoms): 384 to 831 s each on 16 vCPUs (Intel Xeon).", "melt and quench of the insulator on the channel with PET-MAD, 10 runs (300 atoms): 843 to 1,859 s each on 16 vCPUs (AMD EPYC, Intel Xeon).", "r²SCAN relaxation of the stack in our DFT code, 10 runs (396 atoms): 159 to 641 s each on 16 vCPUs (Intel Xeon)."]}